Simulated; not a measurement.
{"formula": "GdY3Ni4", "space_group": "Pm", "property": "Mössbauer parameters", "of": {"nucleus": "155Gd"}, "method": {"name": "r²SCAN", "program": "dft", "known_error": "In our tests its isomer shifts missed 17 measured ones by 0.02 mm/s on average, of a range of 0.7."}, "notes": ["The parameters are for atoms at rest. Velocities are for the γ ray of 86.5 keV. The coupling is eQVzz, for the ground level's tabulated quadrupole moment Q of +1270 mb (Stone, IAEA, INDC(NDS)-0833, 2021).", "The isomer shift is against a source in SmPd₃, from the density at the nucleus by a straight line that is fitted to the measured shifts of 17 sites. Thirteen of those sites are in closely related silicides, and none is in an oxide. In our tests on three metals, Vzz was 0.4 to 1.6 times the measured one.", "Spin–orbit coupling is left out, which can move the gradients at and beside Gd. In our tests it moved some heavy elements' by next to nothing, and Bi's in Bi₂Se₃ by over half.", "The gradients are those of the magnetic state, whose order, uneven filling of the orbitals or slight distortion can give a site a gradient or an asymmetry that the structure's symmetry forbids.", "The remaining notes are on the crystal's structure and ground state.", "r²SCAN can choose the wrong magnetic order in a metal."], "caution": "The crystal's structure or ground state is in some doubt; see the notes after the results.", "structure": {"cell": {"a": 5.481, "b": 4.101, "c": 7.167, "beta": 90.11}, "sites": [["Gd", "1a", 0, 0, 0], ["Y", "1a", 0.2362, 0, 0.4994], ["Y", "1b", 0.5, 0.5, 0.8594], ["Y", "1b", 0.7355, 0.5, 0.3611], ["Ni", "1a", 0.4868, 0, 0.1445], ["Ni", "1a", 0.7487, 0, 0.6442], ["Ni", "1b", 0.2498, 0.5, 0.2154], ["Ni", "1b", 0.9869, 0.5, 0.7146]], "relaxed_in": "r²SCAN", "starting_structure": "a calculated one from the Open Quantum Materials Database"}, "values": {"sites": {"Gd": {"isomer_shift_mm_per_s": 0.06, "quadrupole_coupling_mm_per_s": -4.09, "Vzz_1e21_V_per_m2": -9.3, "asymmetry": 0.54, "Vzz_axis": "towards a neighbouring Ni"}}}, "ground_state": {"method": "r²SCAN", "program": "dft", "energy_above_hull_meV_per_atom": 3, "magnetic_order": "ferromagnetic", "kind_of_order_is_decided_in_this_method": false}, "notes_on_the_results": {"notes": ["No hyperfine field is given, since in our tests at Eu and Gd its contact part was 3 to 8 times the whole measured field.", "The remaining notes are on the crystal's structure and ground state.", "The magnetic order is undecided, since the lowest states are too close to rank with confidence."]}, "run_times": {"this_property": ["r²SCAN single point with electric field gradients, 2 runs (8 atoms, spin-polarised): 3.5 min (1,120 k-points) and 6.2 min (2,464 k-points) on 16 vCPUs (Intel Xeon)."]}}